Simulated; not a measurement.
{"formula": "Eu6SeO12", "space_group": "R-3", "property": "band gap", "method": {"name": "HSE06, without phonons or spin–orbit coupling", "program": "dft", "known_error": "We have no test on trivalent europium, whose empty 4f level may set the gap, and in our tests on three chalcogenides of divalent europium, whose gaps start from 4f levels, HSE06 was 1 to 1.5 eV narrower than the measured gap."}, "notes": ["HSE06 with spin–orbit coupling isn't set up here for magnets.", "Spin–orbit coupling, which is left out, splits a partly filled f shell, and may change this gap markedly.", "The remaining notes are on the crystal's structure and ground state.", "r²SCAN puts Eu's filled 4f levels too high, which narrows the gap of a compound of divalent Eu or closes it, and its volume can be 5% too small. It also binds trivalent Eu too weakly, by about 0.6 eV for each Eu atom beyond its usual error, in our test against measurement.", "r²SCAN can choose the wrong magnetic order, or give one to a crystal that really has none."], "caution": "The crystal's structure or ground state is in some doubt; see the notes after the results.", "values": {"band_gap_eV": 3.06, "gap_type": "direct", "valence_top_at": "Γ", "conduction_bottom_at": "Γ", "least_direct_gap_eV": 3.06, "band_gap_with_spin_orbit_eV": null}, "structure": {"cell": {"a": 9.831, "c": 9.522}, "sites": [["Eu", "18f", 0.0488, 0.2573, 0.6515], ["Se", "3a", 0, 0, 0], ["O", "18f", 0.0338, 0.2282, 0.404], ["O", "18f", 0.0448, 0.1745, 0.8946]], "relaxed_in": "r²SCAN", "starting_structure": "a guess, made by putting other elements into another crystal's structure, and relaxing or resizing it with learned potentials"}, "ground_state": {"method": "r²SCAN", "program": "dft", "energy_above_hull_meV_per_atom": 1, "band_gap_eV": 0.25, "magnetic_order": "ferromagnetic"}, "notes_on_the_results": {"notes": ["Both edges belong to the majority spin.", "The remaining notes are on the crystal's structure and ground state.", "Its Eu has a moment of about 6 μB, which marks it as trivalent, or nearly so. The real trivalent ion has no moment in its ground state, since its orbital moment, which is left out here, cancels its spin. r²SCAN also puts its one empty majority-spin 4f level at or just above the Fermi level, which closes any real gap or makes it far too narrow."]}, "run_times": {"this_property": ["HSE06 single point with band energies (19 atoms, 54 k-points, bands at 4 k-points, spin-polarised): 2.6 min on 16 vCPUs (Intel Xeon)."]}}